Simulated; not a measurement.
{"formula": "Ba2GeTe2S2", "space_group": "P2_1/m", "property": "spin–orbit splittings at the band edges", "method": {"name": "r²SCAN with spin–orbit coupling", "program": "dft", "known_error": "In our tests on 11 semiconductors with no atom heavier than tellurium, r²SCAN's split-off energies were typically 5% under the measured ones (in Carrier and Wei, arXiv:cond-mat/0403409), while its gaps are usually too narrow, and its spin splittings have had only one test against measurement (Sakano et al., arXiv:1205.3005)."}, "notes": ["The bands, and so the gap, were made self-consistent with spin–orbit coupling, with no atom moved.", "The crystal has an inversion, which with time reversal keeps every level twofold, so no band's spins are split.", "Coordinates of k are in the reciprocal axes of the conventional cell.", "The remaining notes are on the crystal's structure and ground state.", "Without spin–orbit coupling, a narrow gap in r²SCAN+rVV10 of a compound of Sb, Te, Hg or Tl can be too wide as well as too narrow.", "With spin–orbit coupling a gap in r²SCAN+rVV10 is usually too narrow, so it needn't be nearer the real one than the gap without."], "structure": {"cell": {"a": 7.319, "b": 7.034, "c": 9.111, "beta": 108.2}, "sites": [["Ba", "2e", 0.2117, 0.25, 0.0529], ["Ba", "2e", 0.2097, 0.25, 0.5521], ["Ge", "2e", 0.7841, 0.25, 0.1963], ["Te", "2e", 0.6121, 0.25, 0.4032], ["Te", "2e", 0.6139, 0.25, 0.9036], ["S", "4f", 0.0144, 0.504, 0.7519]], "relaxed_in": "r²SCAN+rVV10", "starting_structure": "a calculated one from the Open Quantum Materials Database"}, "values": {"r²SCAN_gap_without_the_coupling_eV": 1.18, "r²SCAN_gap_with_the_coupling_eV": 1.08, "valence_top_at": "Γ", "conduction_bottom_at": "zone-boundary point k = (0.5, 0, 0)", "valence_spin_splitting_meV": 0, "valence_spin_splitting_coefficient_α_eV_Å": 0, "conduction_spin_splitting_meV": 0, "conduction_spin_splitting_coefficient_α_eV_Å": 0}, "ground_state": {"method": "r²SCAN+rVV10", "program": "dft", "energy_above_hull_meV_per_atom": 0, "magnetic_order": "none"}, "notes_on_the_results": {"notes": ["Without the coupling, neither edge is a threefold level that lies clear of the other bands, so no split-off energy is given."]}, "run_times": {"this_property": ["r²SCAN single point (14 atoms, 24 k-points): 14 s on 4 vCPUs (AMD EPYC).", "r²SCAN single point (14 atoms, 90 k-points): 10 s on 16 vCPUs (AMD EPYC).", "r²SCAN single point with band energies (14 atoms, 24 k-points, bands at 76 k-points): 15 s on 16 vCPUs (AMD EPYC).", "r²SCAN single point with band energies (14 atoms, 24 k-points, bands at 21 k-points): 22 s on 4 vCPUs (AMD EPYC).", "r²SCAN+SOC single point with band energies (14 atoms, 24 k-points, with a search for the band edges over many further k-points): 27 s on 16 vCPUs (AMD EPYC).", "Together these used 16 vCPU-minutes."]}}